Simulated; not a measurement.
{"formula": "MgZnO2", "space_group": "P3m1", "property": "spontaneous polarisation and its reversal", "method": {"name": "r²SCAN, by the Berry phase along a path from a relaxed non-polar structure, at 0 K", "program": "The DFT code, with our own scripts for that structure, the path, the branch and the barrier", "known_error": "In our tests on 22 ferroelectric phases, the polarisation at 0 K was typically 28% from the one measured at finite temperature and usually too high, by half or more in all five with barriers under 5 meV per atom. At worst it was 6.6 times the measured one in SrBi₂Ta₂O₉ and 3.5 times in Sn₂P₂S₆, or 1.9 and 2.3 times other published values, which we took up only after seeing those misses. No measurement tests the barrier or the field."}, "notes": ["The polarisation is the change from the reference, a non-polar structure halfway to the reversed crystal, on the one branch that the Berry phase follows over 6 points of a path from there to the crystal, which are interpolated and not relaxed. It is the charge that this route carries, and one that moves other atoms, or turns whole molecules, can give another size or the opposite sign.", "The reference was relaxed with its symmetry held, and is given with its own axes, origin and order of sites.", "The shifts of the crystal's sites run from the reference to the crystal, and are measured from the mean of the O atoms.", "The ideal field comes from the path's steepest slope of the energy against the polarisation, with the whole crystal turning over at once. Real crystals switch at far lower fields, by moving the walls between domains, if they don't break down first.", "Beside a near reference, a far one is taken for the top of the polar well only where a firm path with a low barrier leads to it.", "The remaining notes are on the crystal's structure and ground state.", "The gap of an oxide of Zn, Cd, In or tetravalent Sn in r²SCAN is often half the real one."], "caution": "Some of these results are doubtful; see the notes after them.", "values": {"spontaneous_polarisation_μC_per_cm2": 79.6, "switching_barrier_upper_bound_meV_per_atom": 24.8, "polar_well_depth_upper_bound_meV_per_atom": 5.3, "ideal_switching_field_upper_bound_MV_per_cm": 16.6, "its_components_along_the_axes_μC_per_cm2": {"c": -79.6}, "quanta_between_branches_μC_per_cm2": {"c": 174}, "shifts_along_the_polarisation_Å": {"Mg": 0.57, "Zn": 0.6, "O1": -0.01, "O2": 0.01}, "reference_band_gap_eV": 1.81, "reference_energy_above_the_crystal_meV_per_atom": 5.3, "reference_structure": {"space_group": "P-6m2", "cell": {"a": 3.47, "c": 4.275}, "sites": [["Mg", "1a", 0, 0, 0], ["Zn", "1d", "1/3", "2/3", 0.5], ["O", "1b", 0, 0, 0.5], ["O", "1c", "1/3", "2/3", 0]]}}, "structure": {"cell": {"a": 3.261, "c": 5.128}, "sites": [["Mg", "1a", 0, 0, 0], ["Zn", "1b", "1/3", "2/3", 0.4939], ["O", "1a", 0, 0, 0.6131], ["O", "1b", "1/3", "2/3", 0.1078]], "relaxed_in": "r²SCAN", "starting_structure": "a calculated one from the Materials Project"}, "ground_state": {"method": "r²SCAN", "program": "dft", "energy_above_hull_meV_per_atom": 53, "magnetic_order": "none"}, "notes_on_the_results": {"notes": ["The path has a hump, 47% of the way from the crystal to the reference. It may be far smaller or absent on a better path, and another route could be easier. Without the hump, the barrier would be the reference's own height.", "The path has a gap at every point that was calculated.", "The search went on to far references, which take a large shear, or a shift of over 1.2 Å for some atom or 0.56 Å as a root mean square. Their paths' values are printed only for comparison, since a real crystal may well not switch by so long a route.", "A far one, in space group R-3m, lies 2.8 meV per atom below the crystal. Its unrelaxed path's barrier is 408 meV per atom from the crystal's side and 411 from that lower structure's, and it carries 94.4 μC/cm².", "A far reference lies below the crystal, so the crystal is at best metastable."]}, "run_times": {"this_property": ["r²SCAN relaxation, 4 runs (4 atoms): from 5 s (294 k-points, 2 steps) to 11 s (196 k-points, 13 steps) on 4 vCPUs, summing to 32 s.", "r²SCAN relaxation (4 atoms, 1,008 k-points, 2 steps): 8 s on 16 vCPUs (AMD EPYC).", "r²SCAN single point (4 atoms, 1,089 k-points): 7 s on 4 vCPUs (AMD EPYC).", "r²SCAN single point with band energies, 4 runs (4 atoms): from 4 s (294 k-points, bands at 6 k-points) to 6 s (294 k-points, bands at 115 k-points) on 4 vCPUs (AMD EPYC), summing to 19 s.", "r²SCAN single point with Berry-phase polarisation, 16 runs (4 atoms): from 7 s (800 k-points) to 41 s (11×11×11 k-mesh) on 4 vCPUs, summing to 6.1 min.", "Together these used 30 vCPU-minutes."]}}